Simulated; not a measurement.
{"formula": "YAgTe2", "space_group": "P-42_1m", "property": "band gap's change with temperature", "method": {"name": "the non-adiabatic theory of Allen, Heine and Cardona, with r²SCAN's electrons and harmonic phonons from displaced atoms in a supercell", "program": "VASP 6.6.1, with our DFT code for the Born charges, the electronic permittivity and the expansion's effect on the gap; UPET 0.3.1 for the learned potentials; phonopy 4.13.0 to test the phonons; and our own scripts for the force constants, the longest polar waves, Fröhlich's estimate and the expansion", "known_error": "In our tests on tetrahedral group IV, III–V and II–VI semiconductors, 12 slopes near 300 K were typically 12% off measurement, mostly too gentle, and 15 zero-point shifts 40% off (most against the values in Miglio et al., arXiv:2011.12765), mostly too large in size, but other crystals may err far more: in LiH the method missed nearly all of the gap's measured fall from 0 to 300 K."}, "notes": ["Each shift, and each change of the cell, is from the static crystal, whose atoms are at rest. A band edge's shift is positive upward in energy. The edges' wave vectors are the ground state's, and a real or warm crystal may order its valleys otherwise. Excitons, spin–orbit coupling and the phonons' anharmonicity are left out.", "The thermal expansion is by the quasi-harmonic approximation to first order, in the learned potential PET-OMAD, on a structure that the potential relaxed and DFT didn't. Its strains are put on the cell that is given, and DFT gives their effect on the gap.", "The phonons were calculated in one supercell, of 64 atoms and with one wave vector for its electrons, and interpolated to a mesh of 10×10×16, with a correction for longer polar waves.", "The interpolation has the atoms' dipoles but not their quadrupoles, which overstates the piezoelectric coupling to sound, and can steepen the gap's fall by a few hundredths of a meV/K.", "With Te, spin–orbit coupling can change an edge and its shift.", "The vibrations are calculated without rVV10, in the cell that was relaxed with it.", "The real gap of some compounds of Ag widens with warming. If this is such a crystal, even the slope's sign may be wrong. After our tests, and with our DFT code, this method gave PbTe +0.03 meV/K in all and −0.08 at a fixed lattice, against a measured +0.3 to +0.5 (quoted in arXiv:1809.02643).", "Fröhlich's binding, αħω, is what the field of the polar phonons alone would give a carrier at its band edge, and is only for comparison. Its mass is the square of the mean of √m over directions and over the edge's bands, a polar phonon's energy from the edge.", "A band edge's k is in the reciprocal vectors of the cell that is given.", "The remaining notes are on the crystal's structure and ground state.", "r²SCAN+rVV10 puts Cu's and Ag's filled d levels too high, so such a compound's gap is typically 0.6 to 1.1 eV too narrow, and can close."], "caution": "Some of these results are doubtful; see the notes after them.", "structure": {"cell": {"a": 7.114, "c": 4.633}, "sites": [["Ag", "2a", 0, 0, 0], ["Y", "2c", 0, 0.5, 0.2001], ["Te", "4e", 0.2026, 0.7026, 0.7129]], "relaxed_in": "r²SCAN+rVV10", "starting_structure": "a calculated one from the Materials Project"}, "values": {"slope_at_300_K_meV_per_K": null, "zero_point_shift_meV": null, "shift_at_300_K_meV": null, "change_from_0_to_300_K_meV": null, "band_gap_at_300_K_in_r²SCAN+rVV10_eV": null, "by_vibrations_at_a_fixed_lattice": {"slope_at_300_K_meV_per_K": -0.3, "zero_point_shift_meV": -38, "shift_at_300_K_meV": -110}, "valence_edge_at_a_fixed_lattice": {"at": "Γ", "slope_at_300_K_meV_per_K": 0.14, "zero_point_shift_meV": 20, "shift_at_300_K_meV": 56}, "conduction_edge_at_a_fixed_lattice": {"at": "a point near k = (0, 0, 0.04)", "slope_at_300_K_meV_per_K": -0.15, "zero_point_shift_meV": -18, "shift_at_300_K_meV": -54}, "frohlich_coupling": {"hole": 0.75, "electron": 0.73}, "frohlich_binding_meV": {"hole": 16, "electron": 16}, "frohlich_mass_m_e": {"hole": 0.43, "electron": 0.41}, "mean_electronic_permittivity": 9.7, "mean_static_permittivity": 17.2, "mean_polar_phonon_meV": 21, "mean_phonon_meV": 12, "rms_displacement_along_one_axis_pm": {"Y": {"0 K": 4.3, "300 K": 10.9}, "Ag": {"0 K": 5.3, "300 K": 16.1}, "Te": {"0 K": 4.0, "300 K": 11.1}}}, "ground_state": {"method": "r²SCAN+rVV10", "program": "our DFT code", "energy_above_hull_meV_per_atom": 2, "band_gap_eV": 1.07, "band_gap_with_spin_orbit_eV": 1.04, "magnetic_order": "none"}, "notes_on_the_results": {"notes": ["The expansion changes the volume by +0.39% at 0 K and +1.61% at 300 K, by which temperature it has changed a by +0.69% and c by +0.23%.", "That would move the gap by 0 meV at 0 K and +1 meV at 300 K, with a slope of +0.003 meV/K.", "A second learned potential, PET-MAD, gives its own expansion, likewise of a structure that it relaxed, which moves the gap by −10 meV at 0 K and −58 meV at 300 K, with a slope of −0.178 meV/K.", "The two potentials differ too much for either to be trusted.", "With that expansion the gap's shifts at 0 and 300 K would be −38 and −109 meV, with a slope of −0.295 meV/K. Those totals are too unsure to be among the values, and the shifts at a fixed lattice aren't those of a real crystal.", "Halving that mesh moves the shifts at 0 and 300 K by 22 and 10 meV, and the slope by 0.06 meV/K.", "The conduction edge's shift was taken 0.06 Å⁻¹ from it, at the nearest point that the sums' meshes hold, which makes it less sure.", "In VASP's runs for the vibrations, the gap between the wave vectors of the ground state's edges is 1.09 eV before any shift.", "The remaining notes are on the crystal's structure and ground state.", "Only estimates put some other structures of this formula higher, so one may still be lower. They rest on stored DFT results in our DFT code's r²SCAN, shifted by a fit to the scale of our DFT code's r²SCAN+rVV10. Only the shift depends on structures that a learned potential relaxed."]}, "run_times": {"this_property": ["Our DFT code, r²SCAN single point (8 atoms, 90 k-points): 11 s on 4 vCPUs (AMD EPYC).", "Our DFT code, r²SCAN DFPT permittivity and Born charges with their ground state (8 atoms, 90 k-points, further k-points of its own for the field's response): 39 s on 16 vCPUs (AMD EPYC).", "The learned potential PET-OMAD, relaxation, and quasi-harmonic phonons in supercells (8-atom unit cell): 55 s on 4 vCPUs (AMD EPYC).", "Our DFT code, r²SCAN+rVV10 single point, 7 runs (8 atoms, 160 k-points): 14 to 15 s each on 4 vCPUs (AMD EPYC), summing to 1.7 min.", "Our DFT code, r²SCAN+rVV10 single point with band energies, 7 runs (8 atoms, bands at 33 k-points): from 16 s to 19 s (both of those: 48 k-points) on 4 vCPUs (AMD EPYC), summing to 2.1 min.", "The learned potential PET-MAD, relaxation, and quasi-harmonic phonons in supercells (8-atom unit cell): 87 s on 4 vCPUs (AMD EPYC).", "Our DFT code, r²SCAN+rVV10 single point with band energies (8 atoms, 48 k-points, bands at 1 k-point): 8 s on 4 vCPUs (AMD EPYC)."]}}